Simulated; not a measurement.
{"formula": "BaSrAg2Se2F2", "space_group": "P4mm", "property": "electronic permittivity and Born charges", "method": {"name": "HSE06 perturbation theory, with the ions held, on the structure from r²SCAN", "program": "dft", "known_error": "In our tests of HSE06 on 19 crystals without moments, the electronic permittivity was typically 2% from the measured one, and at worst 35% too low."}, "notes": ["The indices and the reflectance, at normal incidence, hold well below the gap and above the vibrations, and the polarisability is by Clausius and Mossotti's relation. A single permittivity is a mean over directions, and the single index and the reflectance follow from the mean electronic permittivity. The principal indices are listed lowest first, and the birefringence is their spread.", "Tensors have x along a and y in the plane of a and b, and a Born tensor is that of the atom at its site's listed position, with a row for each direction of the field. An element's sites are numbered in the structure's order.", "The structure's stability wasn't tested in HSE06.", "The remaining notes are on the crystal's structure and ground state.", "r²SCAN puts Cu's and Ag's filled d levels too high, so such a compound's gap is typically 0.6 to 1.1 eV too narrow, and can close."], "caution": "Some of these results are doubtful; see the notes after them.", "structure": {"cell": {"a": 4.256, "c": 9.424}, "sites": [["Ag", "2c", 0.5, 0, 0], ["Ba", "1a", 0, 0, 0.3513], ["Sr", "1b", 0.5, 0.5, 0.6582], ["Se", "1a", 0, 0, 0.8124], ["Se", "1b", 0.5, 0.5, 0.1905], ["F", "2c", 0.5, 0, 0.5182]], "relaxed_in": "r²SCAN", "starting_structure": "a calculated one from the Open Quantum Materials Database"}, "values": {"electronic_permittivity": 4.92, "refractive_index": 2.22, "principal_refractive_indices": [2.045, 2.3, 2.3], "birefringence": 0.255, "reflectance_below_the_gap": 0.143, "electronic_polarisability_Å3_per_formula_unit": 23.1, "electronic_permittivity_tensor": [[5.29, 0, 0], [0, 5.29, 0], [0, 0, 4.18]], "born_charges_e": [{"site": "Ag", "mean": 1.0, "tensor": [[1.22, 0, 0], [0, 1.16, 0], [0, 0, 0.61]]}, {"site": "Ba", "mean": 2.94, "tensor": [[2.73, 0, 0], [0, 2.73, 0], [0, 0, 3.36]]}, {"site": "Sr", "mean": 2.91, "tensor": [[2.76, 0, 0], [0, 2.76, 0], [0, 0, 3.21]]}, {"site": "Se1", "mean": -2.17, "tensor": [[-2.52, 0, 0], [0, -2.52, 0], [0, 0, -1.49]]}, {"site": "Se2", "mean": -2.24, "tensor": [[-2.54, 0, 0], [0, -2.54, 0], [0, 0, -1.63]]}, {"site": "F", "mean": -1.72, "tensor": [[-1.51, 0, 0], [0, -1.31, 0], [0, 0, -2.34]]}]}, "ground_state": {"method": "r²SCAN", "program": "dft", "energy_above_hull_meV_per_atom": 7, "magnetic_order": "none"}, "notes_on_the_results": {"notes": ["Those differ slightly, which adds to the error of any difference between the runs, and can by itself fail a check.", "The field's k-mesh was a little too coarse. So HSE06's response is corrected by two thirds of the change that r²SCAN shows from that mesh to a converged one, since HSE06's electronic permittivity changed by about that share in our tests. Uncorrected, the mean electronic permittivity is 4.83."]}, "run_times": {"this_property": ["HSE06 single point (8 atoms, 32 k-points): 15 s on 16 vCPUs (AMD EPYC).", "HSE06 DFPT permittivity and Born charges with their ground state (8 atoms, 32 k-points): 3.0 min on 16 vCPUs (AMD EPYC).", "r²SCAN DFPT permittivity and Born charges with their ground state (8 atoms, 32 k-points): 69 s on 4 vCPUs (Intel Xeon).", "r²SCAN DFPT permittivity and Born charges with their ground state (8 atoms, 100 k-points, further k-points of its own for the field's response): 58 s on 4 vCPUs (AMD EPYC).", "Together these used 60 vCPU-minutes."]}}